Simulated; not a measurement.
{"step": "CH3N(CH2)CH2CH(CH3)O* → CH3NCH2CH(CH3)O* + CH2*", "face": "θ-CuAl₂(101)", "about": "Part of a network of reactions for the thermal atomic layer deposition of CuAl2 on itself. The slab was cut from the crystal at rev-vdW-DF2's lattice (a = 6.044, c = 4.870 Å), and is 6.3 Å thick, with its lowest 42% of atoms held and Al and Cu outermost. In rev-vdW-DF2 its surface energy is 20% above that of the lowest face that was tried, (001), at chemical potentials midway between those of the film's equilibria with its two neighbouring solids. In rev-vdW-DF2's tests of this slab with Cl, CO and an adatom, a finer k-mesh than the energies' moved an energy of adsorption by up to 0.03 eV (2.5%), a wider cell (where the site was the same) by 0.01 eV (1.1%), and more held layers by 0.11 eV (10.4%), where the percentages are of those energies' mean size. By rev-vdW-DF2's static energies this ending would take up more Al even at the film's Al-poor limit, so a lone fragment here binds to a face that would probably be partly covered. The film is taken to be this form of the crystal, though it may grow in another, or be amorphous.", "method": "Plane-wave PAW DFT in our DFT code. rev-vdW-DF2 made the structures and vibrations, from starts that learned potentials proposed, and r²SCAN+rVV10, optB88-vdW and RPBE are single points on those structures. optB88-vdW is close kin to rev-vdW-DF2, so their agreement shows little, and RPBE has no dispersion, so it binds large fragments too weakly. A star marks what is adsorbed. Each fragment is alone in its cell on a clean face, where a film that grows is crowded and rough. Energies are electronic, with no zero-point energy unless they say so. The slab is Al48Cu24, with its lowest 30 atoms held, in a cell of 1.41 nm² by 22.5 Å, with a dipole correction. Its k-mesh is 2×2 shifted for structures and 3×3 shifted for energies, which are extrapolated from a Gaussian smearing of 0.2 eV. Each energy had a search for lower electronic states. rev-vdW-DF2's also tested for a magnet, and the other methods have spin only where it found one. Wavenumbers are with the slab held still, so by the reduced mass the stretch of a bond to one of its atoms is too low, by up to about half where that atom is much the lighter. Reactants and products are each at their lowest found, and apart, from runs that aren't among those timed here. Atoms count as bonded within 1.22 times the sum of their covalent radii plus 0.1 Å, and hollows of different stacking aren't told apart.", "search": "The learned potential PET-MAD began 18 scans and 40 guesses with the bonds half made, and refined the lowest, which it also tried at 24 other places. Another learned potential climbed from 32 copies of the lowest tops. DFT tried 3 of the lowest paths, and a lower one may exist. Moves between sites and conformers are taken to be faster than the step. One calculator jumped between all these structures, which is the likely cause of any warning on its trajectory's energy.", "known_errors": ["Against 15 barriers of small molecules on Ru, Rh, Ir and NiAl, derived from measurements (three are those of functionals that match molecular beams, one of them RPBE), the mean absolute error was 0.41 eV (46% of the mean size) in rev-vdW-DF2, 0.50 (55%) in r²SCAN+rVV10, 0.35 (39%) in optB88-vdW and 0.16 (18%) in RPBE. On average rev-vdW-DF2 put the 7 from the gas 0.56 eV (77%) too low, the 5 splittings on the surface 0.29 eV (31%) too low and the 3 recombinations 0.28 eV (22%) too high. In rev-vdW-DF2, 29 differences between them of over 0.2 eV (0.87 on average) were 58% off, and 86% had the right sign. So rev-vdW-DF2 missed our pass mark (0.2 eV and 25%, with differences under 50% off and 85% right in sign). RPBE met it. Trends between faces are barely tested. No measured case had a halogen, a precursor or a large ligand, or was on Mo or a silicide.", "A random 162 steps were searched again on PET-MAD alone, about three times as hard and from another seed. In rev-vdW-DF2 its top was over 0.1 eV lower (about 14% of a typical barrier) in 24, and that much higher in 11. Only 10 of the lower ones were converged saddles that lead to the products, and those were at most 0.5 eV lower.", "As a test of the program alone, VASP made r²SCAN+rVV10 single points on the same structures for 1099 steps of smaller fragments without spin. Its barriers differed from our DFT code's by a mean 0.004 eV (0.6% of their mean size), and by at most 0.03."], "outcome": "The top is a saddle that was converged on DFT's forces, with a negative curvature along its mode. DFT relaxations from its two sides gave the structures before and after it. Those could stop at 0.05 eV/Å, so either may be a shelf and no true minimum.", "top_above_the_reactants_eV": {"rev-vdW-DF2": 1.16, "r²SCAN+rVV10": 1.09, "optB88-vdW": 1.18, "RPBE": 1.23, "range": "0.14 eV, 12% of their mean size (0.09 eV without RPBE)"}, "reaction_energy_eV": {"rev-vdW-DF2": -0.29, "r²SCAN+rVV10": -0.51, "optB88-vdW": -0.31, "RPBE": -0.23, "range": "0.28 eV, 84% of their mean size (0.22 eV without RPBE)", "signs": "agree"}, "rates": {"about": "By transition-state theory, at kT/h over the highest in free energy of the top and the two sides, with no tunnelling, diffusion or count of equivalent paths. Where two fragments meet, a constant is per site, and is to be multiplied by both coverages. The adsorbate's atoms vibrate harmonically on a rigid slab, with imaginary modes and those under 50 cm⁻¹ raised to that, which understates the entropy of what is loosely bound.", "°C": [200, 300, 400], "forward": {"rev-vdW-DF2_zero_point_change_to_the_top_eV": -0.14, "rev-vdW-DF2_prefactor_over_the_top_at_300_°C_per_s": "2.3e+13", "log10_rate_constant_per_s": {"rev-vdW-DF2": [2.4, 4.4, 5.8], "r²SCAN+rVV10": [3.2, 5.1, 6.4], "optB88-vdW": [2.2, 4.3, 5.7], "RPBE": [1.7, 3.8, 5.3], "range": [1.5, 1.3, 1.1], "range_without_RPBE": [1.0, 0.8, 0.7]}}, "backward": {"rev-vdW-DF2_zero_point_change_to_the_top_eV": -0.01, "rev-vdW-DF2_prefactor_over_the_top_at_300_°C_per_s": "1.0e+13", "log10_rate_constant_per_s": {"rev-vdW-DF2": [-2.4, 0.3, 2.2], "r²SCAN+rVV10": [-4.0, -1.0, 1.1], "optB88-vdW": [-2.7, 0.1, 2.0], "RPBE": [-2.5, 0.3, 2.2], "range": [1.6, 1.3, 1.1], "range_without_RPBE": [1.6, 1.3, 1.1]}}}, "in_rev-vdW-DF2": {"apart": {"CH3N(CH2)CH2CH(CH3)O*": "C to 1 Al; N to 1 Al; O to 2 Al", "CH2*": "C to 2 Al and 1 Cu", "CH3NCH2CH(CH3)O*": "N to 1 Al and 1 Cu; O to 2 Al"}, "along_the_path": {"before": {"eV_against_the_top_on_the_structures_mesh": -1.15, "parting_C1–N4_Å": 1.51, "bonded": "C to 1 Cu; N to 1 Al; O to 2 Al"}, "top": {"eV_against_the_top_on_the_structures_mesh": 0.0, "parting_C1–N4_Å": 2.21, "bonded": "C to 1 Al and 1 Cu; N to 1 Al; O to 2 Al"}, "after": {"eV_against_the_top_on_the_structures_mesh": -0.86, "parting_C1–N4_Å": 3.21, "bonded": "C to 2 Al and 1 Cu; N to 1 Al; O to 2 Al"}}, "at_the_top": {"bonds_to_the_slab_Å": {"C1–Cu(s)": [1.98], "C1–Al(s)": [2.2], "N4–Al(s)": [1.89], "O18–Al(s)": [1.94, 1.97]}, "own_bonds_Å": {"N4–C5": 1.44, "N4–C9": 1.45, "C9–C12": 1.53, "C12–C14": 1.51, "C12–O18": 1.47}, "bader_charge_e": -1.97, "bader_charges_e": {"C1": -0.65, "N4": -1.19, "C5": 0.34, "C9": 0.35, "C12": 0.43, "C14": 0.01, "O18": -1.39}, "work_function_eV": {"clean": 4.6, "with_it": 3.8}, "d_band_centre_of_the_bonded_atoms_when_clean_eV": -3.3, "largest_move_of_a_slab_atom_Å": 0.3, "wavenumbers_cm-1": "292i 69 79 102 153 168 201 211 237 246 250 287 323 437 452 478 497 512 573 747 791 858 889 910 965 1030 1071 1108 1119 1145 1182 1210 1286 1314 1316 1340 1360 1391 1420 1424 1430 1439 1439 2831 2872 2892 2907 2918 2922 2930 2964 3001 3006 3036", "structure_Å": "C1 0.00 0.00 1.23; H2 0.44 1.01 1.32; H3 0.23 -0.56 2.15; N4 -2.01 0.50 2.02; C5 -2.50 -0.73 2.59; H6 -2.08 -0.91 3.60; H7 -2.23 -1.58 1.94; H8 -3.61 -0.72 2.67; C9 -2.12 1.67 2.86; H10 -3.19 1.94 2.98; H11 -1.72 1.48 3.88; C12 -1.37 2.84 2.22; H13 -0.29 2.74 2.42; C14 -1.86 4.18 2.73; H15 -1.74 4.23 3.83; H16 -2.92 4.33 2.49; H17 -1.28 5.01 2.30; O18 -1.54 2.71 0.77; Cu(s) -0.22 -1.29 -0.25; Al(s) -1.74 0.84 0.18; Al(s) -1.26 4.05 -0.61"}}, "doubts": ["Some of these results are doubtful; see the notes after them."], "notes_on_the_results": {"doubts": ["CH3N(CH2)CH2CH(CH3)O* moves an atom of the slab by 0.8 Å, so it doesn't simply lie on the face as that was cut."]}, "run_times": ["a search for a fragment's poses with the learned potential PET-MAD (90 atoms): 804 s on 16 vCPUs (AMD EPYC).", "a search for a step's saddles with the learned potential PET-MAD (90 atoms): 1,025 s on 16 vCPUs (AMD EPYC).", "rev-vdW-DF2 search for a saddle and its ends in our DFT code, with the learned potential PET-MAD choosing the steps (90 atoms): 1,127 s on 16 vCPUs (Intel Xeon).", "rev-vdW-DF2 relaxation of a slab in our DFT code (72 atoms): 53 s on 16 vCPUs (Intel Xeon).", "rev-vdW-DF2 single point on a slab in our DFT code, with a search for lower electronic states, 3 runs (72 to 90 atoms): 18 to 315 s each on 16 vCPUs (AMD EPYC, Intel Xeon).", "r²SCAN+rVV10 single point on a slab in our DFT code, with a search for lower electronic states, 2 runs (72 to 90 atoms): 152 to 364 s each on 16 vCPUs (Intel Xeon).", "optB88-vdW single point on a slab in our DFT code, with a search for lower electronic states, 2 runs (72 to 90 atoms): 28 to 54 s each on 16 vCPUs (AMD EPYC).", "RPBE single point on a slab in our DFT code, with a search for lower electronic states, 2 runs (72 to 90 atoms): 21 to 64 s each on 16 vCPUs (AMD EPYC, Intel Xeon).", "searches for saddles and their ends with a learned potential, and not DFT (90 atoms): 28 s on one shared H100.", "rev-vdW-DF2 force constants of an adsorbate by finite differences in our DFT code, 3 runs (90 atoms): 752 to 947 s each on 16 vCPUs (AMD EPYC, Intel Xeon)."]}